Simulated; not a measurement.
{"formula": "YbNiGe", "space_group": "Pnma", "property": "Bader charges", "method": {"name": "r²SCAN, with Bader's analysis of the density", "program": "our DFT code", "known_error": "In our tests on over 100 crystals, our DFT code's and VASP's mean charges of an element differed by 0.01 e in the median, and by about 0.3 e at most, in perchlorates, where our DFT code's match a calculation with all the electrons."}, "notes": ["A Bader charge is not an oxidation state: in a salt it's usually smaller, and in an alloy it also counts how the atoms share the space.", "Our own script averages the atoms' charges, and gives any maximum of the density on a bond between two like atoms of a non-metal or metalloid to those atoms.", "Electrons between the atoms, as in an electride, count as an atom's unless the density has a maximum there.", "The values leave out spin–orbit coupling.", "The remaining notes are on the crystal's structure and ground state.", "r²SCAN binds trivalent Yb too weakly, by about 0.6 eV for each Yb atom beyond its usual error, and divalent YbCl₂ by 0.4, in our tests against measurement. It also puts Yb's filled 4f levels too high, which narrows the gap of a compound of divalent Yb or closes it."], "caution": "The crystal's structure or ground state is in some doubt; see the notes after the results.", "values": {"mean_charges_e": {"Yb": 1.38, "Ni": -0.6, "Ge": -0.79}, "mean_basin_volumes_Å3": {"Yb": 15.2, "Ni": 16.0, "Ge": 20.3}}, "structure": {"cell": {"a": 6.888, "b": 4.216, "c": 7.095}, "sites": [["Yb", "4c", 0.0089, 0.25, 0.1992], ["Ni", "4c", 0.3145, 0.25, 0.9165], ["Ge", "4c", 0.1919, 0.25, 0.589]], "relaxed_in": "r²SCAN", "starting_structure": "a calculated one from the Materials Project"}, "ground_state": {"method": "r²SCAN", "program": "our DFT code", "energy_above_hull_meV_per_atom": 0, "magnetic_order": "none"}, "notes_on_the_results": {"notes": ["The remaining notes are on the crystal's structure and ground state.", "Learned potentials relaxed some other structures of this formula and put them higher, and DFT didn't calculate them, so one may still be lower.", "Spin–orbit coupling takes the ground state's density of states at the Fermi level from 1.08 to 1.83 per eV per atom. So large a change may come from a sharp peak, and is then unreliable."]}, "run_times": {"this_property": ["Our DFT code, r²SCAN single point with Bader charges (12 atoms, 400 k-points): 71 s on 4 vCPUs (AMD EPYC)."]}}